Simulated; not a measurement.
{"material": "amorphous SiO₂/largely crystalline HfO₂ with an oxide layer of 75% In and 25% La", "family": "dipole layers between amorphous silica and largely crystalline hafnia", "design": {"dopant": "La", "codopant": "In", "share": 75}, "added_cations_1e14_per_cm2": {"In": 5.44, "La": 1.81}, "method": "Learned potentials made this structure. NEP89 quenched the two films, and PET-MAD relaxed them, and then, with every mass set to 25 u, melted the middle of the stack at 5000 K, held it at 3200 K for 4.5 ps, cooled it to 1400 K in 9 ps and then to 100 K, and relaxed it. r²SCAN at 500 eV (PAW, Γ point, dipole correction) then relaxed it for up to 12 steps, towards 0.12 eV/Å. Atoms tagged 0 stayed where the potentials put them, and those tagged 2 moved as one body. The undoped stacks' and crystalline oxides' values were calculated beforehand in the DFT code, with the same PAW files. A threshold shift is the vacuum step of a blank, which is the same stack with a layer of HfO₂, less this stack's.", "check_against_measurements": "This method missed its check: for six elements, differences between mean shifts were 0.32 V off, where 0.25 was allowed and predicting no change gives 0.44. That supports a large change's direction, and not its size. The other quantities are unchecked. No measured shift was compared for In.", "limits": "There is no silicon channel, gate metal or fixed charge, and the layer was put at the interface by hand. The potentials have no explicit long-range electrostatics. PET-MAD's energies favour large dipoles more than r²SCAN's do, so it probably exaggerates differences between layers. The slab's free faces can set its gap. The melt's height is fixed by an assumed volume for each oxide, which the added thickness mostly repeats.", "note": "This is one small glass. Its step scatters from glass to glass by 0.6 to 1.2 V, depending on the layer, so only the mean of many is a prediction. A state's shares are as the DFT code divides it among the atoms, and another division would give other shares.", "zero_of_the_shifts": "The blank only adds HfO₂ to HfO₂, which should shift nothing, yet its vacuum step lies 0.26 ± 0.05 V from that of the stack with no layer, for an unknown cause. So the zero of these shifts is unsure by about that much, and those from the blank were mostly more negative than the measured ones. This layer's mean shift is negative from the blank and positive from the stack with no layer, so the calculation doesn't show which way it moves a threshold.", "threshold_shift_of_all_cells_V": {"mean": -0.252, "standard_error": 0.069, "cells": 127, "mean_from_the_stack_with_no_layer": 0.016}, "r2SCAN": {"vacuum_step_hafnia_less_silica_eV": -1.257, "slab_gap_eV": 3.28, "highest_filled_state_shares": {"O": 0.94, "Si": 0.0, "Hf": 0.03, "In": 0.02, "La": 0.0}, "lowest_empty_state_shares": {"O": 0.56, "Si": 0.03, "Hf": 0.03, "In": 0.35, "La": 0.02}, "threshold_shift_V": 0.167, "largest_force_left_eV_per_angstrom": 0.078, "dopants": {"In": {"effective_coordination_number": 4.79, "oxygen_bond_angstrom": 2.132, "share_of_its_oxygens_on_Si": 0.18, "share_of_its_oxygens_on_Hf": 0.68}, "La": {"effective_coordination_number": 4.67, "oxygen_bond_angstrom": 2.404, "share_of_its_oxygens_on_Si": 0.2, "share_of_its_oxygens_on_Hf": 0.6}}, "Si_O_Si_bridges": 47, "oxygens_on_one_Si": 3, "O_O_bonds": 0}, "structure_from_the_learned_potentials": {"cell_angstrom": [10.5, 10.5, 29.0], "elements": "O O O Si O O Si Si O O O O O O Si O O Si Si O O O Si O O Si Si Si Si O O O Si Si O O O O O O O O O Si O Si O O O O O O Si Si Si O Si O Si O Si O O Si O Si Si O O O O O O O Hf Hf O O O Hf O O O Hf O Hf Hf O O O O Hf O Hf O O Hf O Hf O Hf O O Hf O Hf O O O O O O Hf O O O O Hf Hf Hf O O O O O Hf O Hf O O O Hf Hf Hf O O Hf O Hf O O O O O In In O O In In O O O O O O O La O O In La In O", "tags": "01010100010011000111100111110000001010000111001100110011100000001111001121211112211112222111111121111222212212222111221122211112121121122122112111111111111111111111", "positions_angstrom": [[1.491, 1.993, 8.769], [1.567, 4.164, 10.298], [9.067, 2.102, 5.263], [4.78, 9.415, 11.583], [9.126, 8.83, 7.42], [5.217, 6.969, 16.09], [10.117, 4.784, 8.145], [3.852, 3.66, 6.432], [1.049, 8.034, 7.487], [4.897, 8.722, 10.128], [8.272, 7.332, 5.42], [5.706, 0.946, 7.99], [7.406, 2.103, 9.81], [0.668, 9.964, 8.969], [5.2, 6.271, 7.046], [8.322, 10.027, 5.225], [3.523, 3.583, 7.992], [0.807, 0.873, 9.687], [1.311, 5.494, 13.795], [2.29, 6.426, 12.84], [8.743, 8.562, 11.644], [2.605, 4.09, 5.52], [10.39, 8.672, 8.423], [1.614, 0.76, 11.102], [10.117, 6.074, 11.623], [8.677, 1.965, 10.836], [7.708, 9.762, 11.284], [0.09, 4.497, 11.154], [1.323, 4.971, 5.894], [8.034, 4.657, 5.617], [4.728, 7.453, 6.041], [4.507, 6.543, 8.494], [7.152, 0.854, 8.741], [3.943, 8.838, 6.336], [2.721, 7.43, 10.238], [4.949, 4.838, 6.342], [9.782, 4.63, 9.686], [9.481, 3.463, 7.441], [6.614, 1.457, 5.544], [8.233, 0.871, 7.522], [0.058, 4.29, 5.154], [7.374, 10.025, 9.708], [0.757, 4.261, 12.797], [3.88, 7.884, 9.166], [1.112, 4.947, 7.522], [1.286, 8.006, 5.875], [9.792, 1.29, 9.924], [3.45, 2.534, 10.512], [4.82, 10.1, 5.91], [6.773, 6.34, 7.308], [9.438, 3.152, 11.669], [10.015, 7.7, 9.621], [9.26, 3.594, 5.823], [5.319, 1.043, 6.4], [2.518, 3.191, 9.318], [3.65, 8.567, 12.446], [3.008, 1.456, 11.662], [9.29, 6.03, 7.505], [9.034, 8.709, 5.796], [0.013, 8.662, 5.146], [8.076, 6.075, 6.424], [2.578, 8.879, 5.486], [1.52, 6.485, 5.397], [8.101, 0.973, 5.899], [5.331, 9.426, 17.611], [2.38, 7.674, 11.827], [10.045, 7.633, 11.225], [0.893, 8.353, 11.837], [3.565, 8.89, 7.915], [4.25, 2.17, 6.004], [6.336, 9.41, 12.145], [8.253, 0.714, 11.892], [6.974, 5.446, 23.147], [8.472, 7.261, 15.98], [4.262, 5.683, 23.247], [4.616, 9.135, 19.496], [2.631, 3.758, 19.79], [8.93, 0.181, 18.411], [6.094, 0.173, 19.779], [4.379, 1.78, 23.286], [8.286, 0.332, 23.289], [5.611, 0.789, 14.819], [10.224, 3.833, 19.006], [9.475, 9.074, 19.477], [5.058, 7.206, 19.182], [7.044, 7.374, 22.46], [1.48, 3.639, 21.678], [5.341, 7.396, 23.68], [0.06, 3.563, 23.266], [3.258, 0.778, 19.07], [1.823, 7.77, 16.068], [1.123, 3.906, 17.433], [7.963, 2.297, 18.172], [1.668, 0.051, 17.975], [8.452, 1.344, 20.922], [5.341, 3.609, 19.838], [9.637, 9.154, 23.082], [2.416, 6.67, 20.134], [4.008, 5.513, 19.482], [2.861, 8.804, 18.323], [9.64, 1.868, 19.279], [8.103, 8.132, 23.854], [8.389, 6.256, 21.316], [9.252, 5.183, 22.841], [5.769, 2.03, 21.854], [4.003, 2.548, 18.624], [2.793, 2.19, 22.205], [4.972, 5.47, 21.432], [0.634, 10.398, 19.873], [2.408, 5.096, 22.684], [3.057, 0.072, 23.446], [8.561, 9.087, 21.372], [6.464, 3.952, 21.699], [2.21, 4.872, 14.98], [3.379, 9.545, 21.134], [2.924, 2.974, 16.961], [10.336, 6.843, 23.326], [4.252, 9.01, 22.916], [6.888, 7.639, 17.203], [6.936, 0.357, 17.956], [4.71, 3.73, 23.761], [5.57, 0.091, 23.407], [8.097, 3.37, 22.745], [5.635, 2.012, 17.451], [10.452, 7.304, 19.722], [9.284, 5.577, 19.52], [7.812, 4.102, 20.151], [9.464, 1.875, 22.623], [7.687, 8.524, 18.803], [0.284, 0.426, 23.234], [7.684, 5.879, 18.272], [6.83, 3.962, 18.296], [6.906, 0.19, 21.781], [1.478, 7.242, 18.175], [4.923, 4.647, 17.791], [2.955, 7.424, 23.142], [1.766, 0.294, 21.713], [9.758, 10.026, 14.482], [1.372, 6.901, 21.935], [5.877, 8.844, 21.513], [0.403, 2.015, 21.111], [0.134, 5.176, 21.265], [0.914, 8.87, 22.049], [0.713, 1.834, 17.909], [9.19, 5.309, 15.878], [6.534, 2.706, 15.311], [7.403, 4.3, 16.266], [7.387, 9.574, 16.351], [4.01, 5.184, 15.983], [7.688, 10.465, 14.544], [4.272, 0.426, 11.612], [2.6, 5.588, 17.748], [10.457, 3.573, 15.822], [0.012, 6.293, 14.432], [2.624, 1.802, 13.208], [4.763, 3.594, 14.818], [10.487, 5.817, 17.581], [3.836, 8.834, 15.833], [2.532, 0.32, 16.089], [0.244, 8.953, 17.675], [3.652, 1.845, 15.089], [10.48, 2.085, 13.988], [10.319, 8.302, 15.503], [8.282, 1.973, 14.492]]}, "structure_after_r2SCAN": {"cell_angstrom": [10.5, 10.5, 29.0], "elements": "O O O Si O O Si Si O O O O O O Si O O Si Si O O O Si O O Si Si Si Si O O O Si Si O O O O O O O O O Si O Si O O O O O O Si Si Si O Si O Si O Si O O Si O Si Si O O O O O O O Hf Hf O O O Hf O O O Hf O Hf Hf O O O O Hf O Hf O O Hf O Hf O Hf O O Hf O Hf O O O O O O Hf O O O O Hf Hf Hf O O O O O Hf O Hf O O O Hf Hf Hf O O Hf O Hf O O O O O In In O O In In O O O O O O O La O O In La In O", "tags": "01010100010011000111100111110000001010000111001100110011100000001111001121211112211112222111111121111222212212222111221122211112121121122122112111111111111111111111", "positions_angstrom": [[1.491, 1.993, 8.769], [1.587, 4.172, 10.243], [9.067, 2.102, 5.263], [4.841, 9.439, 11.48], [9.126, 8.83, 7.42], [5.594, 7.431, 15.551], [10.117, 4.784, 8.145], [3.852, 3.66, 6.432], [1.049, 8.034, 7.487], [4.96, 8.686, 10.067], [8.272, 7.332, 5.42], [5.706, 0.946, 7.99], [7.508, 2.086, 9.792], [0.69, 9.975, 8.891], [5.2, 6.271, 7.046], [8.322, 10.027, 5.225], [3.523, 3.583, 7.992], [0.896, 0.825, 9.689], [1.516, 5.587, 13.592], [2.527, 6.396, 12.579], [8.776, 8.577, 11.656], [2.605, 4.09, 5.52], [10.39, 8.672, 8.423], [1.865, 0.653, 10.984], [10.099, 6.067, 11.583], [8.75, 1.958, 10.858], [7.701, 9.708, 11.234], [0.12, 4.499, 11.124], [1.323, 4.971, 5.894], [8.034, 4.657, 5.617], [4.728, 7.453, 6.041], [4.507, 6.543, 8.494], [7.152, 0.854, 8.741], [3.943, 8.838, 6.336], [2.688, 7.543, 10.15], [4.949, 4.838, 6.342], [9.792, 4.645, 9.673], [9.481, 3.463, 7.441], [6.614, 1.457, 5.544], [8.233, 0.871, 7.522], [0.058, 4.29, 5.154], [7.375, 10.004, 9.673], [0.889, 4.329, 12.701], [3.897, 7.891, 9.134], [1.112, 4.947, 7.522], [1.286, 8.006, 5.875], [9.894, 1.141, 10.122], [3.557, 2.577, 10.364], [4.82, 10.1, 5.91], [6.773, 6.34, 7.308], [9.499, 3.181, 11.61], [10.024, 7.731, 9.638], [9.26, 3.594, 5.823], [5.319, 1.043, 6.4], [2.517, 3.209, 9.274], [3.649, 8.707, 12.353], [3.189, 1.489, 11.497], [9.29, 6.03, 7.505], [9.034, 8.709, 5.796], [0.013, 8.662, 5.146], [8.076, 6.075, 6.424], [2.578, 8.879, 5.486], [1.52, 6.485, 5.397], [8.101, 0.973, 5.899], [5.757, 9.901, 17.096], [2.427, 7.749, 11.741], [10.066, 7.628, 11.238], [0.915, 8.35, 11.853], [3.565, 8.89, 7.915], [4.25, 2.17, 6.004], [6.355, 9.325, 12.097], [8.153, 0.694, 11.874], [7.471, 5.922, 22.584], [8.839, 7.733, 15.476], [4.759, 6.16, 22.684], [5.103, 9.562, 18.967], [3.138, 4.246, 19.267], [9.357, 0.629, 17.869], [6.536, 0.656, 19.226], [4.876, 2.257, 22.724], [8.783, 0.808, 22.726], [5.903, 1.201, 14.348], [10.745, 4.286, 18.496], [9.922, 9.514, 18.914], [5.601, 7.649, 18.563], [7.541, 7.85, 21.898], [1.977, 4.116, 21.115], [5.838, 7.872, 23.117], [0.557, 4.04, 22.704], [3.63, 1.262, 18.66], [2.283, 8.15, 15.535], [1.597, 4.386, 16.884], [8.436, 2.764, 17.603], [2.108, 0.496, 17.502], [8.928, 1.827, 20.366], [5.845, 4.071, 19.315], [10.134, 9.63, 22.519], [2.955, 7.176, 19.591], [4.504, 5.975, 18.941], [3.331, 9.277, 17.787], [10.11, 2.329, 18.717], [8.6, 8.608, 23.291], [8.886, 6.732, 20.753], [9.75, 5.659, 22.278], [6.266, 2.506, 21.291], [4.476, 2.976, 18.177], [3.29, 2.666, 21.642], [5.47, 5.947, 20.869], [1.026, 10.884, 19.335], [2.905, 5.572, 22.121], [3.554, 0.549, 22.883], [9.058, 9.563, 20.809], [6.961, 4.428, 21.136], [2.452, 5.057, 14.81], [3.859, 9.985, 20.583], [3.384, 3.341, 16.531], [10.833, 7.319, 22.764], [4.749, 9.486, 22.354], [7.261, 8.092, 16.715], [7.376, 0.839, 17.412], [5.207, 4.207, 23.198], [6.067, 0.567, 22.844], [8.594, 3.847, 22.182], [6.07, 2.464, 16.94], [10.955, 7.776, 19.218], [9.791, 6.027, 18.976], [8.307, 4.575, 19.585], [9.961, 2.351, 22.061], [8.134, 8.934, 18.289], [0.782, 0.902, 22.671], [8.202, 6.28, 17.664], [7.283, 4.395, 17.75], [7.403, 0.667, 21.218], [1.969, 7.7, 17.662], [5.361, 5.068, 17.274], [3.452, 7.9, 22.58], [2.263, 0.77, 21.15], [10.175, 10.383, 14.115], [1.869, 7.377, 21.372], [6.374, 9.321, 20.951], [0.896, 2.495, 20.547], [0.633, 5.65, 20.704], [1.411, 9.346, 21.487], [1.109, 2.253, 17.272], [9.452, 5.747, 15.519], [6.866, 3.126, 14.749], [7.652, 4.753, 15.699], [7.762, 9.997, 15.856], [4.439, 5.63, 15.482], [8.053, 10.824, 14.068], [4.481, 0.492, 11.466], [3.093, 6.056, 17.239], [10.686, 4.019, 15.516], [0.343, 6.582, 14.118], [2.838, 1.99, 12.981], [5.083, 4.039, 14.27], [10.96, 6.31, 17.087], [4.247, 9.318, 15.281], [2.843, 0.734, 15.596], [0.706, 9.392, 17.15], [4.036, 2.272, 14.704], [10.942, 2.168, 14.135], [10.752, 8.639, 15.062], [8.657, 2.278, 14.252]]}, "run_times": ["melt and quench of 2 cells with the learned potential PET-MAD, 64 runs (164 atoms): 2,007 to 5,425 s each on 4 vCPUs (AMD EPYC, Intel Xeon).", "r²SCAN relaxation, 127 runs (164 atoms): 134 to 1,088 s each on 16 vCPUs (AMD EPYC, Intel Xeon).", "HSE06 single point, 4 runs (164 atoms): 428 to 749 s each on 16 vCPUs (AMD EPYC)."]}